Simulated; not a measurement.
{"formula": "SnGeS3", "space_group": "P2_1/c", "property": "relaxed structure and ground state", "method": {"name": "r²SCAN0", "program": "dft", "in_general": "The crystal is relaxed with density functional theory in a plane-wave PAW code, using r²SCAN0, a hybrid of r²SCAN with a quarter of exact exchange, with spin. DFT starts from a learned potential's guess (PET-MAD or PET-OMat) where that lies near the starting structure, and from the starting structure too where the guess goes far. A few collinear magnetic orders are tried wherever a moment survives, and the relaxation keeps the starting symmetry unless such an order lowers it. All this is at 0 K, for perfectly ordered crystals, without zero-point energy, spin–orbit coupling, a Hubbard U or long-range dispersion forces. Here r²SCAN relaxes each crystal first and searches its magnetic orders. r²SCAN0 then relaxes it again on a coarser k-mesh, and its energy is corrected to the usual mesh by the change that r²SCAN shows between the two. In HSE06, where we tested it, that leaves an error of about 2 meV per atom in an insulator, and up to 20 in a metal. Where both functionals give a crystal no moments and a gap of over 0.15 eV, and r²SCAN shows that the coarser mesh displaces its structure, that is corrected in the same way.", "caveats": ["Here k is in the reciprocal axes of the conventional cell. r²SCAN0 is meant for wide gaps. In our tests, those that it put under 5 eV were 0.8 eV too wide on average."]}, "values": {"volume_Å3_per_atom": 27.05, "density_g_per_cm3": 3.53, "formation_energy_eV_per_atom": -0.455, "band_gap_eV": 3.41, "least_direct_gap_eV": 3.41, "magnetic_order": "none"}, "structure": {"cell": {"a": 7.576, "b": 10.936, "c": 6.81, "beta": 106.44}, "sites": [["Sn", "4e", 0.1363, 0.0524, 0.2844], ["Ge", "4e", 0.2951, 0.7231, 0.4808], ["S", "4e", 0.0486, 0.6636, 0.8965], ["S", "4e", 0.2057, 0.5309, 0.4279], ["S", "4e", 0.5133, 0.2347, 0.7043]], "relaxed_in": "r²SCAN0", "starting_structure": "a measured one from the Crystallography Open Database", "before_relaxation": {"space_group": "P2_1/c", "cell": {"a": 7.27, "b": 10.197, "c": 6.846, "beta": 105.34}, "sites": [["Sn", "4e", 0.1247, 0.0815, 0.2738], ["Ge", "4e", 0.3189, 0.7084, 0.4967], ["S", "4e", 0.0519, 0.6783, 0.9191], ["S", "4e", 0.2241, 0.5054, 0.4132], ["S", "4e", 0.4874, 0.2158, 0.6856]]}}, "measured": ["Measured at an unlisted temperature: a = 7.270 Å, b = 10.197 Å, c = 6.846 Å and β = 105.34° (Sejkora et al., European Journal of Mineralogy, 2001; COD 9005509). The relaxed volume is 10.6% larger. In the measured cell, the relaxed fractional coordinates put the farthest atom 0.32 Å from its measured place."], "notes_on_the_results": {"notes": ["Relaxed SnGeS₃: space group P2_1/c, 20 atoms in the primitive cell, 27.05 Å³ per atom, 3.53 g/cm³", "Neighbours: Sn has 4 S (3 at 2.60 to 2.78 and 1 at 3.14 Å) [SnS₄, all to one side, with angles of 78 to 164°; 1 more S at 3.49 Å]. Ge has 4 S at 2.18 to 2.23 Å [GeS₄ tetrahedron, angles 100 to 120°]. S1 has 1 Ge at 2.18 Å and 2 Sn at 2.62 and 3.14 Å. S2 has 1 Ge at 2.21 Å and 2 Sn at 2.60 and 2.78 Å. S3 has 2 Ge at 2.22 and 2.23 Å (102° apart). The shortest Ge–Ge distance is 3.46 Å and Sn–Ge 3.75 Å.", "The strongest bonds, judged by their lengths, form layers, and the shortest contact between those is Sn–S at 3.84 Å.", "DFT ends in this structure both from the starting structure and from a learned potential's guess. Those two relaxations were in r²SCAN, from whose result r²SCAN0 went on.", "Formation energy: −0.455 eV per atom, from grey Sn (space group Fd-3m), Ge (space group Fd-3m) and orthorhombic S₈ (space group Fddd).", "Magnetism: no moments.", "r²SCAN had relaxed the crystal to 26.71 Å³ per atom.", "Band gap (r²SCAN0): 3.41 eV, direct, at the zone-boundary point k = (0.5, 0, 0). On this structure r²SCAN's gap is 2.12 eV, and direct. Here k is in the reciprocal axes of the conventional cell. r²SCAN0 is meant for wide gaps. In our tests, those that it put under 5 eV were 0.8 eV too wide on average."]}, "run_times": {"this_calculation": ["r²SCAN single point, 3 runs (20 atoms): from 7 s (12 k-points) to 16 s (20 k-points, spin-polarised) on 4 vCPUs (AMD EPYC), summing to 39 s.", "r²SCAN single point (20 atoms, 90 k-points): 7 s on 16 vCPUs (AMD EPYC).", "r²SCAN relaxation, 4 runs (20 atoms): from 6 s (12 k-points, 6 steps) to 16 s (12 k-points, 10 steps) on 16 vCPUs, summing to 44 s.", "r²SCAN0 relaxation (20 atoms, 12 k-points, 10 steps): 86 s on 16 vCPUs (AMD EPYC).", "r²SCAN single point with band energies, 2 runs (20 atoms, 20 k-points): 7 s (bands at 18 k-points) and 10 s (bands at 69 k-points) on 16 vCPUs (AMD EPYC).", "r²SCAN0 single point with band energies (20 atoms, 24 k-points, bands at 3 k-points): 26 s on 32 vCPUs (AMD EPYC).", "Together these used 58 vCPU-minutes."]}}